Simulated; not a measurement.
{"material": "amorphous Co₅₉B₂₉Ga₇C₅", "nominal_atomic_percent": {"B": 29.0, "C": 5.0, "Co": 59.0, "Ga": 7.0}, "how_its_cells_were_made": "The learned potential PET-OMat-S 1.0 cooled 4 melts of about 100 atoms (starting temperature 2500 to 2600 K) at 68 to 71 K/ps, with its pressure corrected to DFT's, to 45% of their starting temperature, and then to 300 K in a few ps. VASP, in r²SCAN at one k-point, with collinear spin from a ferromagnetic start, then relaxed each glass's atoms and volume at 0 K. So fast a quench leaves more disorder than a real glass has, and the composition may really crystallise or unmix.", "cell": "Number 1 of 4. One cell's values scatter about the glass's.", "atoms_in_the_cell": {"B": 29, "C": 5, "Co": 58, "Ga": 7}, "structure": {"method": "A learned potential's quench, relaxed in r²SCAN by VASP.", "cubic_cell_side_angstrom": 9.668, "positions_angstrom": {"B": [[9.64, 4.41, 0.64], [3.96, 1.65, 8.67], [4.5, 3.09, 1.95], [1.0, 1.04, 4.75], [6.71, 0.92, 9.55], [4.86, 9.49, 6.11], [8.68, 0.1, 6.71], [7.39, 3.62, 7.82], [5.5, 6.61, 1.2], [7.06, 4.17, 2.18], [0.95, 6.64, 6.25], [7.23, 1.19, 3.29], [1.2, 3.64, 6.36], [3.53, 6.61, 7.95], [5.71, 4.37, 7.59], [2.33, 6.4, 9.36], [8.71, 8.49, 5.3], [8.79, 3.85, 2.16], [8.32, 1.33, 0.4], [6.93, 7.42, 1.98], [1.35, 1.33, 1.48], [6.81, 7.57, 7.85], [9.66, 8.11, 9.31], [6.56, 4.55, 9.13], [8.08, 7.26, 9.16], [2.98, 3.92, 6.61], [3.8, 5.78, 4.39], [8.49, 3.19, 6.21], [4.34, 1.32, 5.27]], "C": [[0.0, 5.79, 7.4], [3.59, 4.17, 1.13], [5.8, 0.57, 2.56], [0.85, 7.47, 2.69], [1.42, 4.44, 3.48]], "Co": [[0.77, 5.68, 2.19], [3.05, 9.53, 4.61], [5.4, 6.13, 8.76], [8.0, 9.21, 8.69], [6.74, 4.15, 5.93], [2.99, 2.34, 0.86], [1.0, 3.35, 2.08], [4.88, 0.63, 0.73], [3.24, 4.37, 3.04], [8.9, 7.61, 1.66], [6.16, 8.18, 0.06], [4.36, 1.66, 3.19], [9.14, 5.06, 5.76], [0.25, 7.13, 4.42], [4.56, 2.7, 6.85], [3.85, 8.03, 9.6], [6.39, 2.27, 1.8], [2.21, 2.6, 7.99], [7.44, 5.85, 0.79], [3.16, 0.39, 7.04], [8.09, 1.83, 8.08], [5.81, 0.23, 4.39], [9.54, 3.93, 7.95], [0.75, 9.32, 3.18], [4.83, 7.96, 7.34], [1.6, 7.77, 0.97], [7.34, 9.58, 1.59], [5.18, 8.34, 2.35], [0.07, 0.02, 0.82], [3.55, 6.12, 1.32], [0.35, 3.12, 4.43], [0.18, 6.13, 9.23], [4.31, 5.4, 6.43], [1.94, 5.38, 7.55], [2.7, 7.24, 3.37], [1.9, 4.49, 0.2], [5.57, 0.49, 7.98], [1.83, 7.89, 8.09], [7.66, 3.25, 3.87], [8.98, 1.71, 2.36], [3.94, 4.2, 8.74], [0.46, 2.29, 9.63], [2.08, 1.75, 3.25], [2.51, 0.31, 9.47], [5.81, 2.66, 8.98], [8.56, 0.71, 4.69], [5.77, 5.84, 3.24], [7.38, 8.04, 3.83], [6.95, 8.86, 6.27], [2.8, 7.35, 5.86], [5.46, 4.53, 1.07], [9.01, 7.59, 7.16], [2.01, 5.07, 5.09], [7.69, 5.64, 7.86], [2.56, 2.28, 5.46], [7.97, 3.42, 0.34], [0.92, 9.04, 5.84], [0.26, 1.85, 6.45]], "Ga": [[8.26, 5.72, 3.45], [0.69, 0.33, 8.1], [4.93, 3.64, 4.52], [6.68, 1.7, 6.03], [3.03, 9.39, 2.1], [7.02, 6.49, 5.7], [4.93, 7.68, 4.7]]}}, "density": {"method": "The volume that VASP's r²SCAN gave after the learned potential's quench.", "known_error": "Against 31 measured amorphous metals it was 3% high on average, and its root-mean-square error in a change was 9%.", "g_per_cm3": 7.86}}